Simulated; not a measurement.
{"formula": "Mn2GeTe4", "space_group": "Pnma", "property": "Bader charges", "method": {"name": "r²SCAN+rVV10, with Bader's analysis of the density", "program": "our DFT code", "known_error": "In our tests on over 100 crystals, our DFT code's and VASP's mean charges of an element differed by 0.01 e in the median, and by about 0.3 e at most, in perchlorates, where our DFT code's match a calculation with all the electrons."}, "notes": ["A Bader charge is not an oxidation state: in a salt it's usually smaller, and in an alloy it also counts how the atoms share the space.", "Our own script averages the atoms' charges, and gives any maximum of the density on a bond between two like atoms of a non-metal or metalloid to those atoms.", "Electrons between the atoms, as in an electride, count as an atom's unless the density has a maximum there.", "The values leave out spin–orbit coupling.", "The remaining notes are on the crystal's structure and ground state.", "A non-collinear magnetic order, of which none was calculated, may be lower.", "r²SCAN+rVV10 can give a metal moments that are too large, or that the real one lacks, and can choose the wrong order."], "values": {"mean_charges_e": {"Mn": 1.0, "Ge": 0.45, "Te": -0.61}, "mean_basin_volumes_Å3": {"Mn": 14.0, "Ge": 20.4, "Te": 38.0}}, "structure": {"cell": {"a": 14.313, "b": 8.255, "c": 6.793}, "sites": [["Mn", "4a", 0, 0, 0], ["Mn", "4c", 0.2326, 0.25, 0.4991], ["Ge", "4c", 0.4149, 0.25, 0.0906], ["Te", "4c", 0.0794, 0.25, 0.2433], ["Te", "4c", 0.4073, 0.25, 0.7103], ["Te", "8d", 0.1692, -0.0056, 0.7595]], "relaxed_in": "r²SCAN+rVV10", "starting_structure": "a calculated one from the Open Quantum Materials Database"}, "ground_state": {"method": "r²SCAN+rVV10", "program": "our DFT code", "energy_above_hull_meV_per_atom": 36, "magnetic_order": "ferrimagnetic", "kind_of_order_is_decided_in_this_method": false}, "notes_on_the_results": {"notes": ["The remaining notes are on the crystal's structure and ground state.", "Its opposed Mn moments are equal, as in an antiferromagnet, and it counts as ferrimagnetic only because no symmetry relates their sites."]}, "run_times": {"this_property": ["Our DFT code, r²SCAN+rVV10 single point with Bader charges (28 atoms, 120 k-points, spin-polarised): 5.1 min on 16 vCPUs (Intel Xeon)."]}}